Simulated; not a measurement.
{"formula": "MgRh8", "space_group": "I4/mmm", "property": "orbital make-up of the electronic states", "method": {"name": "r²SCAN, with Löwdin's projections of the states", "program": "our DFT code", "known_error": "In our tests on 61 crystals, our DFT code and VASP agreed within 0.05 eV on a centre and 1 point on a share nine times in ten, but another choice of orbitals often changes a share by 10 to 60% of itself, and typically moves a centre by 0.1 eV, or by 0.3 for an early metal's d and 0.7 for a metal's p."}, "notes": ["Our DFT code projects the states on free atoms' orbitals, made orthogonal by Löwdin's method, and our own script averages over energy, so counts and shares are approximate.", "A shell's centre is the mean energy of the middle 80% of its filled states, over all its element's atoms, and its marks are the means around their 10% and 90% points. Its count includes its share of the bonds, so a formally empty shell has one too.", "Energies are from the Fermi level, and states are counted down to −12 eV. A shell may have gaps between its marks, so its centre is a mean and needn't be a level. Weight in a distant band can pull a mark far out, and the centre too.", "Densities of states are of both spins, and are converged to about 5%, except beside narrow peaks and in dips. Those at the Fermi level are averaged over about 0.1 eV, so beside a steep edge they take in its tail.", "The rest of the states lies in shells that aren't named, such as most elements' outer s, or in no orbital, as between the atoms. Most metals' empty p shells aren't projected on, so their neighbours' counts and shares take in part of that weight."], "caution": "The crystal's structure or ground state is in some doubt; see the notes after the results.", "structure": {"cell": {"a": 8.126, "c": 3.82}, "sites": [["Mg", "2a", 0, 0, 0], ["Rh", "8h", 0.3298, 0.3298, 0], ["Rh", "8i", 0.3346, 0, 0]], "relaxed_in": "r²SCAN", "starting_structure": "a calculated one from the Open Quantum Materials Database"}, "values": {"filled_shells": {"Rh 4d": {"electrons_per_atom": 8.2, "centre_eV": -2.89, "lower_mark_eV": -5.2, "upper_mark_eV": -0.6}}, "states_at_the_fermi_level_per_eV_per_atom": 1.35, "mean_states_per_eV_per_atom_in_ranges_from_the_fermi_level": {"−1.5 to 0 eV": 1.28, "−0.3 to 0 eV": 1.4, "0 to 0.3 eV": 1.25, "0 to 1.5 eV": 0.89}, "shares_at_the_fermi_level_percent": {"Rh 4d": 94, "the rest": 6}, "states_at_the_fermi_level_per_eV_per_atom_of_its_element": {"Rh 4d": 1.43}}, "ground_state": {"method": "r²SCAN", "program": "our DFT code", "energy_above_hull_meV_per_atom": 78, "magnetic_order": "ferromagnetic", "kind_of_order_is_decided_in_this_method": false}, "notes_on_the_results": {"notes": ["Within 1.5 eV of the Fermi level the density of states, per eV and atom and averaged over about 0.1 eV, is highest (1.44) at +0.45 eV. Within 1.5 eV of the Fermi level it is lowest (0.26) at the upper end of that range.", "The remaining notes are on the crystal's structure and ground state.", "The magnetic order is undecided, since the lowest states are too close to rank with confidence. DFT often gives a metal weak moments that the real one lacks, so this one's may not be real.", "The ground state leaves out spin–orbit coupling, which is strong on Rh, and can change or remove the moments, and with them the order and any gap."]}, "run_times": {"this_property": ["Our DFT code, r²SCAN single point with density of states (9 atoms, 10×10×10 k-mesh, 19×19×19 k-mesh for the density of states, spin-polarised): 89 s on 16 vCPUs (AMD EPYC)."]}}